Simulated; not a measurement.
{"formula": "Cu2ZnSiSe3S", "space_group": "Cm", "property": "second-order optical susceptibility", "method": {"name": "r²SCAN perturbation theory to third order, for the electrons at low frequency with the ions held", "program": "The DFT code, with our own scripts for the figures over directions", "known_error": "In our tests on CdTe, ZnGeP₂, GaAs and ZnO, whose gaps in r²SCAN are under 1.5 eV, the largest entries were 1.2, 1.2, 1.35 and 3.2 times those measured with infrared light (ZnO's by Zu et al., arXiv:2304.14532), and a smaller entry was far rougher."}, "notes": ["The response has local fields but no excitons, and keeps r²SCAN's own gap, which is about 1.0 eV on its k-mesh, though a mesh can miss the band edges.", "d is half of χ⁽²⁾, in Voigt's notation with x along a, y along b and z normal to both. Symmetry, and Kleinman's at low frequency, gives the entries that aren't listed, and all change sign in the inverted crystal.", "A powder's d is Kurtz and Perry's root mean square over orientations, which ignores phase matching. The largest d is a size, without its sign.", "Copper's filled 3d levels lie too high in r²SCAN, which often makes the gap far too narrow, so the electrons' response may be several times too large.", "The remaining notes are on the crystal's structure and ground state.", "r²SCAN puts Cu's and Ag's filled d levels too high, so such a compound's gap is typically 0.6 to 1.1 eV too narrow, and can close."], "values": {"powder_d_pm_per_V": 16.1, "largest_d_with_pump_and_harmonic_polarised_alike_pm_per_V": 26.6, "light_polarised_for_that_d": "at θ = 52° from z and φ = 91° from x", "d_pm_per_V": {"d32": 21.5, "d31": -13.2, "d33": 8.06, "d11": 5.67, "d13": -1.09, "d12": 0.03}, "refractive_indices_for_light_polarised": {"at θ = 84° from z and φ = 180° from x": 2.754, "along b": 2.804, "at θ = 6° from z and φ = 0° from x": 2.872}, "miller_ratio_pm_per_V": 0.049}, "structure": {"cell": {"a": 7.674, "b": 7.729, "c": 6.656, "beta": 124.82}, "sites": [["Cu", "4b", 0, 0.235, 0], ["Zn", "2a", 0.4854, 0, 0.4802], ["Si", "2a", 0.9984, 0, 0.4817], ["Se", "2a", 0.6321, 0, 0.2303], ["Se", "4b", 0.1197, 0.2372, 0.736], ["S", "2a", 0.1079, 0, 0.2447]], "relaxed_in": "r²SCAN", "starting_structure": "a calculated one from the Open Quantum Materials Database"}, "ground_state": {"method": "r²SCAN", "program": "dft", "energy_above_hull_meV_per_atom": 10, "magnetic_order": "none"}, "notes_on_the_results": {"notes": ["Miller's ratio is the powder's d over the cube of the mean linear susceptibility. The run bounds its own numerical error at 0.01 pm/V in an entry of d."]}, "run_times": {"this_property": ["r²SCAN DFPT Raman tensors and χ⁽²⁾ with their ground state (8 atoms, 100 k-points, 1,440-point k-mesh for the density and further k-points of its own for the field's response): 30 min on 16 vCPUs (AMD EPYC)."]}}